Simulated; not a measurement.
{"formula": "C14H15BrN2O4", "space_group": "P2_1", "property": "band gap", "method": {"name": "HSE06, without phonons or spin–orbit coupling, but for the values that name the coupling", "program": "dft", "known_error": "In our tests on crystals of molecules or rare-gas atoms, HSE06's gap was 2 to 4.6 eV narrower than our G₀W₀'s and 3.8 narrower than one measured band gap, though 0.3 above one edge of absorption."}, "notes": ["HSE06's band edges were sought on its k-mesh, at points where the ground state's bands lie at or near their edges, and where its own levels pointed to a narrower gap. So a place that symmetry doesn't fix is usually taken from those bands, and is only rough.", "Coordinates of k are in the reciprocal axes of the conventional cell."], "structure": {"cell": {"a": 8.242, "b": 5.988, "c": 14.705, "beta": 97.76}, "sites": [["C", "2a", 0.017, 0, 0.0783], ["C", "2a", 0.1343, 0.3269, 0.1678], ["C", "2a", 0.1519, 0.5793, 0.5864], ["C", "2a", 0.162, 0.7871, 0.8775], ["C", "2a", 0.1648, 0.7225, 0.5133], ["C", "2a", 0.2032, 0.2059, 0.666], ["C", "2a", 0.2222, 0.367, 0.5899], ["C", "2a", 0.2498, 0.6508, 0.4433], ["C", "2a", 0.3056, 0.2656, 0.7576], ["C", "2a", 0.308, 0.3022, 0.5189], ["C", "2a", 0.3224, 0.4418, 0.4449], ["C", "2a", 0.3279, 0.0609, 0.821], ["C", "2a", 0.4143, 0.1304, 0.9166], ["C", "2a", 0.4233, 0.8914, 0.7791], ["H", "2a", 0.0818, 0.887, 0.1293], ["H", "2a", 0.0997, 0.4262, 0.9496], ["H", "2a", 0.0937, 0.0276, 0.0244], ["H", "2a", 0.0744, 0.1936, 0.6759], ["H", "2a", 0.0826, 0.6331, 0.6404], ["H", "2a", 0.1155, 0.5065, 0.1669], ["H", "2a", 0.1073, 0.8852, 0.51], ["H", "2a", 0.1637, 0.2717, 0.239], ["H", "2a", 0.2369, 0.2876, 0.1312], ["H", "2a", 0.2404, 0.0407, 0.6449], ["H", "2a", 0.2487, 0.3971, 0.7939], ["H", "2a", 0.364, 0.138, 0.5203], ["H", "2a", 0.3879, 0.3869, 0.3898], ["H", "2a", 0.3729, 0.6773, 0.019], ["H", "2a", 0.4271, 0.3246, 0.7474], ["O", "2a", 0.1674, 0.9785, 0.8277], ["O", "2a", 0.2886, 0.6973, 0.9144], ["O", "2a", 0.3385, 0.172, 0.9792], ["O", "2a", 0.4266, 0.6453, 0.0829], ["N", "2a", 0.0102, 0.7121, 0.8779], ["N", "2a", 0.4948, 0.765, 0.7407], ["Br", "2a", 0.2709, 0.8458, 0.343]], "relaxed_in": "r²SCAN+rVV10", "starting_structure": "a measured one from the Crystallography Open Database"}, "values": {"band_gap_eV": 5.0, "gap_type": "indirect", "valence_top_at": "zone-boundary point k = (0.5, 0, −0.5)", "conduction_bottom_at": "near k = (0, 0.33, 0.43)", "least_direct_gap_eV": 5.13, "least_direct_gap_at": "near k = (0.07, 0.33, −0.37)", "band_gap_with_spin_orbit_eV": 4.99}, "ground_state": {"method": "r²SCAN+rVV10", "program": "dft", "energy_above_hull_meV_per_atom": 253, "band_gap_eV": 4.2, "magnetic_order": "none"}, "notes_on_the_results": {"notes": ["The gap with spin–orbit coupling is HSE06's, less the 0.01 eV that the coupling takes from the gap in r²SCAN on this structure."]}, "run_times": {"this_property": ["HSE06 single point with band energies (72 atoms, 8 k-points, bands at 6 k-points): 38 s on 32 vCPUs (Intel Xeon).", "r²SCAN single point, 2 runs (72 atoms): 17 s (18 k-points) and 32 s (60 k-points) on 16 vCPUs (Intel Xeon).", "r²SCAN single point with band energies, 3 runs (72 atoms, 18 k-points): from 42 s (bands at 43 k-points) to 48 s (bands at 41 k-points) on 16 vCPUs (Intel Xeon), summing to 2.3 min.", "r²SCAN+SOC single point with band energies (72 atoms, 18 k-points, with a search for the band edges over many further k-points): 2.2 min on 16 vCPUs (AMD EPYC).", "Together these used 1.8 vCPU-hours.", "Of these, the runs added for a study of the band edges with spin–orbit coupling (methods run: r²SCAN, r²SCAN+SOC) used 85 vCPU-minutes.", "A calculation may also rest on runs that weren't added for it."]}}